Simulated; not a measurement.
{"formula": "KDyS2", "space_group": "R-3m", "property": "point defect", "of": {"defect": "P on S's site"}, "method": {"name": "HSE06 supercell at one k-point, with the atoms held where r²SCAN+rVV10 left them after a search in PBEsol, and corrected for its size", "program": "VASP 6.6.1, with our DFT code for the band gap and the permittivities, and pydefect 0.10.1 for the correction"}, "notes": ["Charges from +3 to −1 were calculated, in a supercell of 48 atoms whose images lie 11.1 Å apart. There, at one mean-value k-point, away from Γ, VASP relaxed 18 defect structures with PBEsol, and then, with r²SCAN+rVV10, the best at each charge that the defect held. A relaxation stops, often at its first step in the second functional, once it is predicted to gain under 4 meV more in the first or 8 meV in the second, and that gain is counted. One that runs out of steps may have up to 50 meV left. The size correction (after Kumagai and Oba) uses a static permittivity of 6.9 to 13.2 by axis.", "Only the nearest neighbours are listed, so longer bonds may be left out.", "The remaining notes are on the crystal's structure and ground state.", "Dy is calculated as trivalent, with its 4f electrons held in the core, so their moment and levels are left out. Its PAW file is pslibrary's, regenerated with an added f projector that was set by agreement with VASP.", "The gap in r²SCAN+rVV10 is usually too narrow, but the 4f levels that are left out, above all Pr's and Tb's, can really lie inside a wide gap, and make the real one narrower still."], "caution": "Some of these results are doubtful; see the notes after them.", "values": {"host_band_gap_eV": 3.22, "stable_charges": [3, 1, 0, -1], "further_charges_may_be_stable": true, "transition_levels": [{"charges": "+3/+1", "above_valence_band_eV": 0.61, "below_conduction_band_eV": 2.61}, {"charges": "+1/0", "above_valence_band_eV": 0.99, "below_conduction_band_eV": 2.22}, {"charges": "0/-1", "above_valence_band_eV": 1.3, "below_conduction_band_eV": 1.92}]}, "structure": {"cell": {"a": 4.016, "c": 21.791}, "sites": [["K", "3a", 0, 0, 0], ["Dy", "3b", 0, 0, 0.5], ["S", "6c", 0, 0, 0.2347]], "relaxed_in": "r²SCAN+rVV10", "starting_structure": "a measured one from the Crystallography Open Database"}, "ground_state": {"method": "r²SCAN+rVV10", "program": "our DFT code", "energy_above_hull_meV_per_atom": 0, "magnetic_order_without_4f_moments": "none"}, "notes_on_the_results": {"notes": ["VASP then ran HSE06 on five of the defect's structures and on the perfect cell, with the atoms held. Those are the states that were stable in r²SCAN or might become so, and the hybrid hasn't tested any other charge. The valence-band top is the perfect cell's highest level, moved by r²SCAN's step from its k-point to the true top, and the gap of 3.2 eV is HSE06's by our DFT code. The 4f electrons of Dy are held in the core, so any band edge, level or trapping that they would bring is left out.", "As the Fermi level rises through the gap, the defect's charge goes from +3 to +1, then 0, then −1. (+3/+1) lies 0.61 eV above the valence-band top and 2.61 eV below the conduction-band bottom. It takes more than one electron at once, but there the charge +2 lies 0.04 eV higher, so near that a negative U isn't shown. (+1/0) lies 0.99 eV above the valence-band top and 2.22 eV below the conduction-band bottom. (0/−1) lies 1.30 eV above the valence-band top and 1.92 eV below the conduction-band bottom.", "Counting from the valence-band top, the study from r²SCAN+rVV10's energies, in the same gap, has (+3/+2) at 0.41 eV; (+2/+1) at 0.56 eV; (+1/0) at 0.65 eV; (0/−1) at 1.28 eV.", "At a charge of −1, it has 3 Dy at 2.71 Å and 3 K at 3.14 Å, where S had 3 Dy at 2.75 Å and 3 K at 3.16 Å. At a charge of 0, with one unpaired electron and 57% of the atoms' spin on one P, it has 3 Dy at 2.78 to 2.81 Å and 3 K at 3.18 to 3.21 Å, where S had 3 Dy at 2.75 Å and 3 K at 3.16 Å. At a charge of +1, it has 1 S at 2.28 Å, 3 Dy at 2.71 to 2.92 Å and 1 K at 3.25 Å, where S had 3 Dy at 2.75 Å and 3 K at 3.16 Å (of which 2 K are now 3.63 Å away), and lies 0.6 Å off the site, and one S atom has moved 0.8 Å towards the defect's site. At a charge of +3, it has 2 S at 2.19 Å and 3 Dy at 2.58 to 2.93 Å, where S had 3 Dy at 2.75 Å and 3 K at 3.16 Å (of which 3 K are now 4.09 to 4.54 Å away), and lies 1.4 Å off the site, and one Dy atom has moved 0.8 Å away from the defect's site.", "In r²SCAN another spin lay about as low at a charge of +1. The hybrid wasn't run with that spin, so such a charge may be more stable than it seems here.", "HSE06 often makes so wide a gap too narrow, by a few tenths of an eV or, in the widest, by over 2 eV, so levels may lie further from one edge or both than is given, and one just inside the true gap may be missed.", "The remaining notes are on the crystal's structure and ground state.", "Learned potentials relaxed some other structures of this formula and put them higher, and DFT didn't calculate them, so one may still be lower."], "on_the_method": {"known_error": "Only two deep acceptors' levels were checked, which were 0.06 and 0.13 eV deeper than measured."}}, "run_times": {"this_property": ["Our DFT code, r²SCAN single point, 2 runs (4 atoms): 6 s (108 k-points) and 8 s (400 k-points) on 4 vCPUs (AMD EPYC).", "Our DFT code, r²SCAN single point with band energies, 3 runs (4 atoms): from 6 s (108 k-points, bands at 8 k-points) to 8 s (108 k-points, bands at 68 k-points) on 4 vCPUs (AMD EPYC), summing to 20 s.", "Our DFT code, HSE06 single point (4 atoms, 108 k-points): 11 s on 16 vCPUs (AMD EPYC).", "Our DFT code, r²SCAN DFPT Γ-point phonons, permittivity and Born charges with their ground state (4 atoms, 108 k-points, 256-point k-mesh for the field's response in a reduced basis, 400-point k-mesh for the sum of the electric susceptibility): 2.8 min on 4 vCPUs (AMD EPYC).", "pydefect, finite-size charge corrections, 24 runs: 2 to 3 s each on 4 vCPUs (AMD EPYC), summing to 55 s.", "Its runs, timed or not, include those on the perfect crystal, and the semilocal search for the defect's structures."]}}